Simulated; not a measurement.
{"formula": "InSe", "space_group": "R3m", "property": "a dopant's or impurity's charge states, levels and formation energy", "of": {"defect": "interstitial F"}, "series": ["Guests between the atoms in InSe (R3m)", "F between the atoms in different crystals"], "results": {"r²SCAN+rVV10": {"method": {"name": "r²SCAN+rVV10 supercell at one k-point, searched from several starting structures in PBEsol, corrected for its size, and set against HSE06's band edges, with the energies of the states that are stable or nearly so from a larger supercell of 128 atoms at four k-points", "program": "VASP 6.6.1 for the supercells and the alignment of the band edges, and our DFT code for the host's permittivities, gap in HSE06 and competing phases, with our own scripts for the search, the relaxations and the size correction", "known_error": "As it's run here, against 10 measured levels of interstitials (all in Si or Ge), this method was 0.08 eV off on average, or 7% of the gap (18% at worst), where guessing mid-gap is 27% off. Any that it didn't find in the gap (2) count as at its edge. That passed our mark. The tests of the method as it's run here weren't blind: the calculation, and our rules for which values count, were refined after results on those cases had been seen, though nothing was fitted to them. Formation energies were checked only for 8 interstitial 3d metals in Si, and were 0.43 eV (16%) from measured ones on average, and mostly too low.", "formation_energies": "They are VASP's, all raised by 0.04 eV, which is our DFT code's difference from it on single points at a charge of −1, each with its own elements. That is because VASP's PAW files here are lighter."}, "values": {"host_band_gap_in_HSE06_eV": 1.16, "stable_charges": [0, -1], "transition_levels": [{"charges": "0/-1", "rests_on": "a hydrogen-like model with r²SCAN's band mass", "above_valence_band_eV": 0.04, "below_conduction_band_eV": 1.11, "kind": "shallow acceptor"}], "formation_energy_with_fermi_level_at_valence_band_top_eV": {"0": 0.94, "-1": 0.98}, "formation_energy_with_fermi_level_in_mid_gap_eV": 0.41, "growth_for_these_energies": {"favours_the_defect": "most", "chemical_potentials_from_elements_at_0_K_eV": {"F": -3.59}, "in_equilibrium_with": ["solid In₂Se₃ from the Materials Project", "solid InF₃ from the Materials Project"]}}, "bader_charges": {"method": "Bader's partition of r²SCAN+rVV10's density in our DFT code, on VASP's structures and spins, in units of e. They are usually much smaller than formal charges.", "by_the_cell's_charge": {"−1": {"guest": -0.87, "nearest_neighbours": [{"element": "In", "count": 6, "mean_charge": 0.85, "in_the_perfect_crystal": 0.77}]}}}, "second_code": {"method": "Our DFT code repeated the stable states in r²SCAN+rVV10 as single points on VASP's structures and spins, with its own PAW files and its own energies of the elements. It then searched each for a lower electronic state, with the spin free and the atoms held. The structures, the band edges, any change in a larger supercell and any hydrogen-like estimate are taken from the first calculation, so those aren't checked.", "formation_energy_from_the_elements_in_mid_gap": {"VASP_eV": -3.23, "dft_eV": -3.19, "difference_as_percent": 1.2}, "search_by_charge": {"−1": "It found no state more than 0.05 eV lower."}}}, "HSE06": {"method": {"name": "HSE06 supercell at one k-point, with the atoms relaxed from where r²SCAN+rVV10 left them after a search in PBEsol, and corrected for its size, with r²SCAN+rVV10's changes of energy in a larger supercell of 128 atoms at four k-points", "program": "Our DFT code, after the semilocal runs in VASP 6.6.1, with our own scripts for the search, the relaxations and the size correction", "known_error": "As it's run here, against 9 measured levels of interstitials (all in Si or Ge), this method was 0.13 eV off on average, or 12% of the gap (28% at worst), where guessing mid-gap is 26% off. Any that it didn't find in the gap (2) count as at its edge. That missed our pass mark, since it lacked over a fifth of the levels. It gave no value for 1 more. The tests of the method as it's run here weren't blind: the calculation, and our rules for which values count, were refined after results on those cases had been seen, though nothing was fitted to them."}, "values": {"host_band_gap_eV": 1.15, "stable_charges": [0, -1], "transition_levels": [{"charges": "0/-1", "rests_on": "a hydrogen-like model with r²SCAN's band mass", "above_valence_band_eV": 0.04, "below_conduction_band_eV": 1.11, "kind": "shallow acceptor"}]}}, "DD-RSH-CAM": {"method": {"name": "DD-RSH-CAM supercell at one k-point, with the atoms relaxed from where r²SCAN+rVV10 left them after a search in PBEsol, and corrected for its size, with r²SCAN+rVV10's changes of energy in a larger supercell of 128 atoms at four k-points", "program": "Our DFT code, after the semilocal runs in VASP 6.6.1, with our own scripts for the search, the relaxations and the size correction", "known_error": "As it's run here, against 9 measured levels of interstitials (all in Si or Ge), this method was 0.23 eV off on average, or 20% of the gap (54% at worst), and mostly too high, where guessing mid-gap is 26% off. Any that it didn't find in the gap (2) count as at its edge. That missed our pass mark, since it lacked over a fifth of the levels. It gave no value for 1 more. The tests of the method as it's run here weren't blind: the calculation, and our rules for which values count, were refined after results on those cases had been seen, though nothing was fitted to them."}, "values": {"host_band_gap_eV": 1.45, "stable_charges": [0, -1], "transition_levels": [{"charges": "0/-1", "rests_on": "a hydrogen-like model with r²SCAN's band mass", "above_valence_band_eV": 0.04, "below_conduction_band_eV": 1.41, "kind": "shallow acceptor"}]}}}, "agreement": "The functionals r²SCAN+rVV10, HSE06 and DD-RSH-CAM agree that this defect can turn negative (an acceptor level), and that it is stable at a charge of 0 and −1. A level counts here however deep it is, and needn't dope the crystal. The one level that can be compared is (0/−1): r²SCAN+rVV10, HSE06 and DD-RSH-CAM make it shallow by the same hydrogen-like model, and differ by under 1% of the gap. These results aren't independent: the hybrids start from r²SCAN+rVV10's structures and spins, or from each other's, and try no other charge, and r²SCAN+rVV10 takes HSE06's band edges.", "formation_energy_from_the_elements_in_mid_gap": {"about": "The guest comes from its element at 0 K, and any atom that it replaces returns to its own, so no compound limits their chemical potentials. The Fermi level is in the middle of HSE06's gap, and each method has its own lowest charge there. The elements have r²SCAN's structures and magnetic orders in each method, but for weak moments and moves worth under 0.05 eV, and any change that r²SCAN found in a larger supercell is added in each. Unless it's noted otherwise, the r²SCAN and rev-vdW-DF2 values are VASP's, shifted by our DFT code's difference from it on single points in r²SCAN. The HSE06 value comes from the same code and supercells as its levels, with no dispersion forces. The rev-vdW-DF2 value comes from single points in VASP on r²SCAN's structures and spins, at each charge within 0.5 eV of the lowest in r²SCAN. HSE06's and rev-vdW-DF2's formation energies haven't been checked against measurements.", "r²SCAN+rVV10": {"program": "VASP, shifted towards our DFT code", "charge": -1, "energy_eV": -3.19}, "HSE06": {"program": "our DFT code", "charge": -1, "energy_eV": -2.71, "by_charge_with_fermi_level_at_valence_band_top_eV": {"−1": -2.14}}, "rev-vdW-DF2": {"program": "VASP, shifted towards our DFT code", "charge": -1, "energy_eV": -2.99}, "agreement": {"on_the_sign": "they agree", "spread_eV": 0.48, "spread_as_percent_of_the_mean_size": 16}}, "explaining_quantities": {"about": "These are for the first supercell, and the charges that came out stable, except those whose energy is only an estimate. Each functional relaxes from the last one's structure, and stops once it's predicted to gain under 8 meV more (16 in r²SCAN, after its first step), so distances may be a few hundredths of an Å off its own minimum, or still the last one's. One k-point can split bonds that should be equal, by as much as 6% for a soft centre in a narrow gap, and so a splitting of that size doesn't show a real distortion. A guest's move off its site may be false too. Orbitals are Kohn–Sham ones at the supercell's one k-point, which misses the band edges, and count from that functional's own valence-band top with no correction for the cell's charge, so they aren't transition levels. The nearest atoms needn't all be bonded.", "host_band_edges_on_r²SCAN+rVV10's_structure_with_the_mean_potentials_aligned": {"r²SCAN+rVV10": {"valence_band_top_eV": 0.0, "conduction_band_bottom_eV": 0.79}, "HSE06": {"valence_band_top_eV": -0.2, "conduction_band_bottom_eV": 0.96}}, "host_static_permittivity_in_r²SCAN_principal_values": [7.6, 10.7, 10.7], "r²SCAN+rVV10": {"moments_and_shares": "within VASP's atomic spheres", "by_charge": {"-1": {"no_atom_moved_in_this_functional": true, "nearest_atoms_Å": {"In": [2.44, 2.46, 2.47, 2.9, 2.9, 2.94]}, "largest_move_of_a_host_atom_Å": 0.1, "the_cell's_moment_μB": 0, "highest_filled_orbital": {"eV": -0.08, "percent_on_the_guest": 0}, "lowest_empty_orbital": {"eV": 1.68, "percent_on_the_guest": 0}}}}, "HSE06": {"moments_and_shares": "Hirshfeld's and Voronoi's, in our DFT code", "by_charge": {"-1": {"no_atom_moved_in_this_functional": true, "nearest_atoms_Å": {"In": [2.44, 2.46, 2.47, 2.9, 2.9, 2.94]}, "largest_move_of_a_host_atom_Å": 0.1, "the_cell's_moment_μB": 0, "highest_filled_orbital": {"eV": -0.09, "percent_on_the_guest": 0}, "lowest_empty_orbital": {"eV": 2.1, "percent_on_the_guest": 0}}}}, "DD-RSH-CAM": {"moments_and_shares": "Hirshfeld's and Voronoi's, in our DFT code", "by_charge": {"-1": {"no_atom_moved_in_this_functional": true, "nearest_atoms_Å": {"In": [2.44, 2.47, 2.48, 2.9, 2.9, 2.94]}, "largest_move_of_a_host_atom_Å": 0.1, "the_cell's_moment_μB": 0, "highest_filled_orbital": {"eV": -0.12, "percent_on_the_guest": 0}, "lowest_empty_orbital": {"eV": 2.4, "percent_on_the_guest": 0}}}}}, "structure": {"host": {"relaxed_in": "r²SCAN+rVV10", "relaxed_by": "our DFT code", "cell": {"a": 4.019, "c": 25.252}, "sites": [["In", "3a", 0, 0, 0], ["In", "3a", 0, 0, 0.1103], ["Se", "3a", 0, 0, 0.2832], ["Se", "3a", 0, 0, 0.4938]], "starting_structure": "a calculated one from the Materials Project"}, "defect_in_r²SCAN+rVV10": {"supercell_vectors_Å": [[-8.038, 2.32, -8.417], [-2.01, -8.122, -8.417], [-10.048, 1.16, 8.417]], "the_16_nearest_atoms_from_the_guest_by_charge_Å": {"-1": [["In", -1.92, -1.12, 1.0], ["In", 1.93, -1.11, 1.04], ["In", 0.01, 2.24, 1.05], ["In", 2.03, -1.16, -1.71], ["In", 0.0, 2.35, -1.71], ["In", -2.04, -1.18, -1.76], ["Se", -2.02, 1.16, 2.36], ["Se", 0.0, -2.36, 2.36], ["Se", 2.05, 1.18, 2.39], ["Se", 2.0, 1.16, -2.99], ["Se", -1.99, 1.16, -3.02], ["Se", 0.02, -2.32, -3.01], ["In", -3.99, 2.31, 1.05], ["In", 0.02, -4.64, 1.04], ["In", 4.02, 2.31, 1.08], ["In", 4.0, 2.31, -1.71]]}}}, "notes": {"on all the methods": ["Charges from +1 to −1 were calculated, in a supercell of 48 atoms whose images lie 11.9 Å apart. There, at one mean-value k-point, away from Γ, VASP relaxed 33 defect structures with PBEsol, and then, with r²SCAN+rVV10, the best at each charge that the defect held. A relaxation stops, often at its first step in the second functional, once it is predicted to gain under 4 meV more in the first or 8 meV in the second (16 after its first step), and that gain is counted. One that runs out of steps may have up to 50 meV left. The size correction (after Kumagai and Oba) uses a static permittivity of 7.6 to 10.7 by axis. Of the structures in PBEsol, 12 began from random places, at a charge of −1. Where PBEsol left other forms near the best there, the lowest few were relaxed in r²SCAN+rVV10 too. Last, one in PBEsol began from the best structure of a nearby charge. That stage found no clearly lower state that is counted. Since the first supercell's size can decide between close structures, two more of them, at a charge of −1, were relaxed in r²SCAN+rVV10 in a larger one too. No clearly lower state came of that.", "At a charge of −1, it has 6 In at 2.44 to 2.94 Å.", "Only its likeliest places and some random ones were calculated, so a lower one may have been missed.", "A guest that takes a host atom's site, and leaves that atom between the others, can count as this defect too, but the search often misses such forms. The values aren't compared with those of the two as separate defects, which may cost less.", "Only the nearest neighbours are listed, so longer bonds may be left out.", "Every value leaves out spin–orbit coupling, which in r²SCAN+rVV10 narrows the host's gap by 0.02 eV (3%).", "The host was relaxed with its symmetry kept. On a coarser k-mesh that both codes took, VASP's gap with the supercell's PAW files differs from our DFT code's in HSE06 by −0.017 eV (−1.5%), and in DD-RSH-CAM by −0.008 eV (−0.5%).", "DD-RSH-CAM's share of exact exchange comes from the electronic permittivity in r²SCAN, and wasn't made self-consistent. Fitted to the screening in the random-phase approximation on r²SCAN's bands, its inverse range is 1.18 Å⁻¹.", "The search can still miss a lower structure. In 91 settled defects of a random sample, twelve further random starting structures at each charge that they held lowered the least energy at some Fermi level by over 0.1 eV in 11, in r²SCAN's first supercell. The median of those falls was 0.4 eV (17% of the gap), and the largest 1.9 eV. Counting unstable charges too, 27 of 424 states fell by over 0.1 eV. This record's values include no such further random structures.", "To scale any error here, 0.1 eV is 8.7% of this crystal's gap in HSE06. The tests and other runs of ours that the methods' notes cite mostly used earlier builds of the programs."], "on r²SCAN+rVV10": ["Aligned by the mean electrostatic potential, HSE06's valence-band top lies 0.20 eV below r²SCAN+rVV10's, and its conduction-band bottom 0.17 eV above r²SCAN+rVV10's, whose gap is 0.79 eV with the supercell's settings. Unless it is said below, a deep level stays put while those edges move, so its depth changes by that edge's shift.", "With r²SCAN+rVV10, VASP also relaxed the states that are stable or nearly so in a larger supercell, of 128 atoms whose images lie 16.1 Å apart, and corrected them likewise. That changed their energies by +0.03 eV at −1. In that cell they and the perfect crystal were last relaxed with four k-points in place of one, which by itself changed their energies by up to 0.01 eV. The results include those changes, while the structures are the first cell's. Any other charge takes the change of the nearest one that was repeated. Counting from the valence-band top, the first cell alone gave (0/−1) shallow, about 0.04 eV from the valence-band top by a hydrogen-like model.", "The level (0/−1) is shallow: no deeper state of its hole was found by a search that began in PBEsol, and a hydrogen-like model with a calculated band mass of 0.27 free-electron masses binds it by roughly 0.04 eV.", "From its element at 0 K, whatever else that would form, it costs 3.59 eV less.", "With the Fermi level at the valence-band top, the formation energy is 2.49 eV at a charge of +1. By these runs that charge is never stable, and in a larger cell the defect may not keep it.", "F₂ is taken as no richer than at 1000 K and 1 bar, and all else is at 0 K. With the Fermi level less than 0.17 eV below the conduction-band bottom its energy is below zero, so it would form until it had pushed the Fermi level back.", "The chemical potentials rest on energies at 0 K in r²SCAN+rVV10, by our DFT code, of the elements, the host and any competing phases, each relaxed within its symmetry and searched for lower magnetic states in small cells. Those phases were picked from lists of known and predicted crystals by earlier calculations and learned potentials' estimates, so one may have been missed. Unmeasured cells that seem to be only the host with a little of the guest weren't counted."], "on HSE06": ["Our DFT code then relaxed the perfect cell and three of the defect's structures in HSE06, on the same lattice but without dispersion forces. The perfect cell's atoms moved by up to 0.03 Å, which gained 0.04 eV, and the defect's structures were given the same moves beforehand. The valence-band top and the gap of 1.15 eV are HSE06's by our DFT code for the crystal's own cell, whose atoms were relaxed likewise, but on a k-mesh and with its symmetry kept. That narrowed the gap by 0.01 eV.", "At each structure's end our DFT code searched for a lower electronic state, with the net spin free. The atoms were held in that search, so it can miss a state that is lower only once they have moved. For the states that count it found none more than 0.03 eV lower.", "With r²SCAN+rVV10, VASP also relaxed the states that are stable or nearly so in a larger supercell, of 128 atoms whose images lie 16.1 Å apart, and corrected them likewise. That changed their energies by +0.03 eV at −1. In that cell they and the perfect crystal were last relaxed with four k-points in place of one, which by itself changed their energies by up to 0.01 eV. HSE06 wasn't run in that cell, and its energies at those charges are given the same changes. Any other charge takes the change of the nearest one that was repeated.", "As the Fermi level rises through the gap, the defect's charge goes from 0 to −1. (0/−1) is shallow: no deeper state of its hole was found, and a hydrogen-like model with a calculated band mass of 0.27 free-electron masses binds it by roughly 0.04 eV. No positive state was found to be stable in the gap.", "Counting from the valence-band top, the study from r²SCAN+rVV10's energies, in HSE06's gap of 1.16 eV on r²SCAN's structure, has (0/−1) shallow, about 0.04 eV from the valence-band top by a hydrogen-like model.", "In HSE06 some of the charge is in a band at a charge of 0, so that state is left out.", "The defect's own relaxation in HSE06 gained 0.02 eV at +1 and 0.00 eV at −1.", "These further numbers aren't settled. A state at a charge of 0 isn't counted, since some of the charge is in a band. If it is counted, then by HSE06's own states, at +1, 0 and −1, (0/−1) lies 0.14 eV above the valence-band top. The energy of so spread a hole depends on the cell. At its one k-point, the perfect crystal's highest filled level lies 0.15 eV below the valence-band top, and the hole gains up to 0.09 eV by exchange with itself.", "A shallow level's depth isn't the hybrid's own, since the model takes the mass and permittivity that the study in r²SCAN used."], "on DD-RSH-CAM": ["Our DFT code then relaxed the perfect cell and three of the defect's structures in DD-RSH-CAM, on the same lattice but without dispersion forces. The perfect cell's atoms moved by up to 0.01 Å, which gained 0.04 eV, and the defect's structures were given the same moves beforehand. The valence-band top and the gap of 1.45 eV are DD-RSH-CAM's by our DFT code for the crystal's own cell, whose atoms were relaxed likewise, but on a k-mesh and with its symmetry kept. That narrowed the gap by 0.03 eV. DD-RSH-CAM's share of exact exchange falls from 100% at short range to 14% at long range, which is the inverse of the crystal's electronic permittivity, and is half way between at 0.4 Å.", "At each structure's end our DFT code searched for a lower electronic state, with the net spin free. The atoms were held in that search, so it can miss a state that is lower only once they have moved. For the states that count it found none more than 0.03 eV lower.", "With r²SCAN+rVV10, VASP also relaxed the states that are stable or nearly so in a larger supercell, of 128 atoms whose images lie 16.1 Å apart, and corrected them likewise. That changed their energies by +0.03 eV at −1. In that cell they and the perfect crystal were last relaxed with four k-points in place of one, which by itself changed their energies by up to 0.01 eV. DD-RSH-CAM wasn't run in that cell, and its energies at those charges are given the same changes. Any other charge takes the change of the nearest one that was repeated.", "As the Fermi level rises through the gap, the defect's charge goes from 0 to −1. (0/−1) is shallow: no deeper state of its hole was found, and a hydrogen-like model with a calculated band mass of 0.27 free-electron masses binds it by roughly 0.04 eV. No positive state was found to be stable in the gap.", "Counting from the valence-band top, the study from r²SCAN+rVV10's energies, in HSE06's gap of 1.2 eV, has (0/−1) shallow, about 0.04 eV from the valence-band top by a hydrogen-like model.", "In DD-RSH-CAM some of the charge is in a band at a charge of 0, so that state is left out.", "The defect's own relaxation in DD-RSH-CAM gained 0.04 eV at +1 and 0.00 eV at −1.", "These further numbers aren't settled. A state at a charge of 0 isn't counted, since some of the charge is in a band. If it is counted, then by DD-RSH-CAM's own states, at +1, 0 and −1, (0/−1) lies 0.25 eV above the valence-band top. The energy of so spread a hole depends on the cell. At its one k-point, the perfect crystal's highest filled level lies 0.18 eV below the valence-band top, and the hole gains up to 0.22 eV by exchange with itself.", "A shallow level's depth isn't the hybrid's own, since the model takes the mass and permittivity that the study in r²SCAN used."]}, "run_times": ["HSE06 single point, with a search for lower states, in our DFT code (48 atoms): 548 s on 8 vCPUs (Intel Xeon).", "HSE06 relaxation, with a search for lower states, in our DFT code, 4 runs (48 to 49 atoms): 447 to 1,065 s each on 8 vCPUs (AMD EPYC, Intel Xeon).", "HSE06 band edges of the host in our DFT code, 2 runs (4 atoms): 20 to 24 s each on 16 vCPUs (AMD EPYC, Intel Xeon).", "HSE06 relaxation of the host's own cell in our DFT code (4 atoms): 19 s on 8 vCPUs (Intel Xeon).", "DD-RSH-CAM single point, with a search for lower states, in our DFT code (48 atoms): 1,152 s on 8 vCPUs (Intel Xeon).", "DD-RSH-CAM relaxation, with a search for lower states, in our DFT code, 4 runs (48 to 49 atoms): 635 to 2,174 s each on 8 vCPUs (AMD EPYC, Intel Xeon).", "DD-RSH-CAM band edges of the host in our DFT code, 2 runs (4 atoms): 30 to 36 s each on 16 vCPUs (AMD EPYC, Intel Xeon).", "DD-RSH-CAM relaxation of the host's own cell in our DFT code (4 atoms): 23 s on 8 vCPUs (Intel Xeon).", "HSE06 single point of a reference in our DFT code (2 atoms): 5 s on 8 vCPUs (AMD EPYC).", "r²SCAN+rVV10 single point, with a search for lower states, in our DFT code, 2 runs (48 to 49 atoms): 132 to 208 s each on 8 vCPUs (Intel Xeon).", "r²SCAN+rVV10 single point of a reference in our DFT code (2 atoms): 4 s on 8 vCPUs (AMD EPYC)."]}